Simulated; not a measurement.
{"formula": "Ti3GaC2", "space_group": "P6_3/mmc", "property": "surface energy and work function", "of": {"face": "(0 0 0 1)", "terminations": ["Ti, with C at 1.07 Å beneath it as cut", "Ga, with Ti at 2.20 Å beneath it as cut"]}, "method": {"name": "r²SCAN on a slab", "program": "dft", "known_error": "In our r²SCAN tests, work functions were 0.2 eV too low on average and up to 0.7 (37 faces of 16 crystals), and five elements' mean surface energies within 21% of measurement; compounds' are untested."}, "notes": ["The surface stress is rough: in our test on one face of a metal, it went from 0.8 to 1.9 N/m with the mesh and the thickness.", "The cut breaks 36.6 Ti–Ga (2.83 Å) bonds per nm², for the two new faces together.", "The slab's two sides differ, so its energy and stress are their means, and any pair of numbers is in the order of the terminations.", "The slab is bare and stoichiometric. A learned potential (PET-OMat) chose its cut and starting positions, from which r²SCAN relaxed it, with its middle held. A reconstruction may have been missed, and no other thickness was tried."], "structure": {"cell": {"a": 3.078, "c": 18.247}, "sites": [["Ti", "2a", 0, 0, 0], ["Ti", "4f", "1/3", "2/3", 0.1296], ["Ga", "2b", 0, 0, 0.25], ["C", "4f", "1/3", "2/3", 0.5709]], "relaxed_in": "r²SCAN", "starting_structure": "a calculated one from the Materials Cloud three-dimensional crystals database, as copied in the data set Massive Atomic Diversity", "slab": {"atoms": 12, "thickness_A": 18.2, "surface_cell": {"a": 3.08, "b": 3.08, "gamma": 120.0}}}, "values": {"mean_surface_energy_J_per_m2": 2.24, "work_function_eV": [4.7, 4.52], "mean_tensile_surface_stress_averaged_over_directions_N_per_m": 1.2, "outer_atoms_move_out_from_slab_middle_A": [{"Ti": -0.03}, {"Ga": -0.04}]}, "ground_state": {"method": "r²SCAN", "program": "dft", "energy_above_hull_meV_per_atom": 0, "magnetic_order": "none"}, "run_times": {"this_property": ["The learned potential PET-OMat, screening and relaxations of candidate slabs, 4 runs: from 35 s (at most 112 atoms, 1 face) to 99 s (at most 112 atoms, 13 faces) on 16 vCPUs (AMD EPYC), summing to 4.1 min.", "r²SCAN relaxation in a fixed cell, 4 runs (cell with vacuum): from 22 s (12 atoms, 144 k-points, 4 steps) to 13 min (48 atoms, 24 k-points, 6 steps) on 16 vCPUs, summing to 33 min.", "r²SCAN single point, 4 runs (12 atoms): from 10 s (1,296 k-points) to 82 s (1,404 k-points) on 4 vCPUs (AMD EPYC), summing to 2.6 min.", "r²SCAN single point, 3 runs (54 k-points, cell with vacuum): from 69 s to 3.4 min (both of those: 48 atoms) on 16 vCPUs, summing to 6.8 min.", "Together these used 12 vCPU-hours.", "These runs were for 4 cuts of its faces together."]}}